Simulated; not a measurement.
{"what": "Modifying a surface, as before an etch: added HCl, on bare 4H-SiC(11-20)", "coverage": "12 HCl molecules in the cell, which is 11.2 per nm², or 6 for each (1×1) cell of the unreconstructed face", "series": "The coverage changes, through 1, 4, 8, 12 and 16 in the cell.", "method": "Plane-wave PAW DFT in our DFT code, with a smooth cutoff centred on 570 eV, a Γ-centred 3×3 mesh, a dipole correction, and Gaussian smearing of 0.02 eV, extrapolated to zero. Slabs and gases were relaxed in r²SCAN+rVV10. RPBE, rev-vdW-DF2 and HSE06 are single points on the r²SCAN+rVV10 structures and lattice, and of those only rev-vdW-DF2 has dispersion. The cell keeps the untreated lattice, so a modified layer can be strained. Energies have no zero-point, thermal or spin–orbit terms, and none is a barrier. Each slab's energy had a search for lower electronic states, spin-polarised ones included (a lighter one in HSE06). Each gas is the lowest of a few shapes, in each functional's own lowest spin, which needn't be the measured ground state.", "starting_surface": "C₅₆Si₅₆, over 107.2 Å². The slab was cut from the bulk crystal, with 7 atomic layers and a bare, relaxed back. The lowest 3 are held. The best arrangements from annealing with the learned potential PET-MAD-S were at most 0.01 eV lower in DFT.", "search": "Basin hopping with short anneals, on the learned potentials PET-MAD-XS and PET-MAD-S (1.6), which have no spin, tried 18,130 structures, with the added atoms on the surface, in its bonds and beneath it. From the lowest, 200 more were tried on another learned potential. The lowest structures at a neighbouring coverage (after a further search) and with other added elements were also tried here, first on a learned potential. The surface's own atoms could move, but none was added or lost. A structure didn't count if a molecule had come off (but for a hydride that hydrogen bonds hold), if two like added atoms had bonded, if one lay among the held atoms, or if it stood over 6 Å above the starting top. DFT calculated 20 of them and relaxed 5, with PET-MAD-S choosing the optimiser's steps. The lowest in this cell needn't be the real surface's form, nor one that it can reach.", "known_errors": "This kind's check against measurements passed for structures, and missed for energies and levels. In r²SCAN+rVV10, 25 bond lengths of adatoms on metals, Si and Ge were off by a mean 1.3% (0.03 Å), and the commonest site was right in all 30 layers, though for I on Ni(100) the lowest structure was a rebuilt one, and not the measured overlayer. It overbound H, O, Cl and I on metals by a mean 12% of the bond to the free atom (0.41 eV in 14 cases, against a mark of 8%), and by 28% in the four with a halogen. On those 14, rev-vdW-DF2 erred by 12% and RPBE by 5%. They take the lowest calculated coverage, which can be below the measured one. In r²SCAN+rVV10, eight changes of a work function, ionisation energy or electron affinity were off by a mean 38% (0.51 eV, against a mark of 25%), and 11 of 12 measured signs were right. The largest error was 87% (2.6 eV), for O on diamond, where the search found a rebuilt layer that the real surface needn't have. No binding energy was checked on a semiconductor. Against nine measured enthalpies of reactions among main-group gases, the bare electronic energies were off by a mean 2% (0.16 eV) in r²SCAN+rVV10, 8% in RPBE, 5% in rev-vdW-DF2 and 2% in HSE06. Against four of tungsten's fluorides, which also lack spin–orbit coupling, r²SCAN+rVV10 overbound by a mean 7% (0.9 eV). Removal energies haven't been checked against measurements, and aren't etch rates. They can jump by several eV between coverages, with how well the hole heals. Of about 1,600 whose remaining atoms another calculation also reached, a fifth were over 10% lower with the rest in its lowest known form. RPBE's removal energies can be far below the others'. In one test each on Si, TiN and HfO₂, relaxing the slabs in RPBE at its own volume raised them by 1, 5 and 19% (up to 0.65 eV), which closed under a fifth of that difference. A second search, twice as hard and from another seed, ended over 0.05 eV a cell above or below the first in 3 of 78 plain overlayers, and in 33 of 76 rebuilt layers. Those 33 differed by a median 3% of the mean reaction energy (0.04 eV), and four by over 10%. On the same structures and one k-point, VASP differed from our DFT code by a mean 0.7% in both 173 reaction energies (0.01 eV) and 100 removal energies (0.03 eV). Lower structures can still have been missed. A rebuilt layer's shift of levels depends on the structure that its search ended in, which all the methods share. In 76 such layers a second search moved it by a mean 22% (0.24 eV) in r²SCAN+rVV10, and by up to 2 eV, with a change of sign. It moved 78 plain overlayers' shifts by a mean 4%, and seven of those by 0.05 to 0.5 eV.", "lowest_structure_in_r²SCAN+rVV10": "Back bonds broken in the cell: 4. Added atoms that lie beneath a neighbour: 0. Atoms other than H, N, O, S and halogens that lie over 1.2 Å from the starting places that they best match: 1 C (up to 3.2 Å; 1 lifted by over 1.5 Å, and at most 2.5) and 2 Si (up to 4.5 Å; 2 lifted by over 1.5 Å, and at most 4.4). Still whole: 0 of the 12 HCl.", "reaction_energies_eV (negative is downhill)": [{"reaction": "HCl(g) → HCl(surface, split or whole)", "mean_from_the_starting_surface": {"r²SCAN+rVV10": -2.51, "RPBE": -1.83, "rev-vdW-DF2": -2.33, "HSE06": -2.25}, "methods_on_its_sign": "they agree", "mean_from_8_to_12_in_the_cell": {"r²SCAN+rVV10": -0.54, "RPBE": -0.16, "rev-vdW-DF2": -0.46, "HSE06": -0.32}}], "taking_off_an_atom": {"about": "The energy to take one atom of the surface into the gas, alone or with ligands from within 5 Å. PET-MAD-S ranked up to 12 unlike atoms that have enough within that reach, mostly with only their own and the nearest others, and DFT relaxed what the easiest of those left behind. That had no further search, so each value is an upper bound on its reaction's energy in this cell. A lone atom was taken from a modified site. Bonds and moves are net changes, since a like atom can drop into the hole. Only these products were tried.", "from_the_starting_surface": [{"leaves_as": "Si(g)", "its_unpaired_electrons_in_r²SCAN+rVV10": 2, "energy_eV": {"r²SCAN+rVV10": 7.31, "RPBE": 6.17, "rev-vdW-DF2": 6.78, "HSE06": 7.17}, "methods_on_the_sign": "they agree", "bonds_cut": {"C–Si": 3}, "net_bonds_gained_by_the_rest": {"C–C": 2, "C–Si": -2}, "atoms_tried": 3, "largest_move_of_the_rest_Å": 2.42, "with_the_rest_in_its_lowest_known_form": {"about": "Another calculation reached a lower structure of the remaining atoms, by taking SiS off the surface with added S (1 in the cell). Getting there from this one may take several hops, which weren't calculated.", "energy_eV": {"r²SCAN+rVV10": 7.08, "RPBE": 5.91, "rev-vdW-DF2": 6.54, "HSE06": 6.98}}}]}, "the_modified_layer": {"about": "All in r²SCAN+rVV10, as means over each group. For the surface's own atoms, two numbers are the values before and after the modification. Bonds are judged by distance. A back bond joins two of the starting surface's atoms, other than H and terminal groups, and counts as broken once it's 25% longer or another atom has gone into it. ICOHP (more negative for a stronger covalent bond, and not a bond energy) and the bond order ICOBI come from our DFT code's own, still provisional projection, and compare only between bonds of the same elements. Bader's charges are left out where their basins are in doubt. Löwdin's depend on the projection, and show only trends.", "added_atoms": [{"atoms": "12 Cl, bonded to 1 Si", "height_over_those_Å": 1.4, "Bader_charge_e": -0.77, "Löwdin_charge_e": -0.22, "Cl–Si": {"length_Å": 2.059, "range_Å": [2.03, 2.09], "ICOHP_eV": -7.41, "ICOBI": 0.87}}, {"atoms": "12 H, bonded to 1 C", "height_over_those_Å": 0.52, "Bader_charge_e": 0.06, "Löwdin_charge_e": 0.21, "H–C": {"length_Å": 1.09, "ICOHP_eV": -8.41, "ICOBI": 0.88}}], "lowest_and_highest_added_atom_over_the_starting_top_Å": [-0.74, 5.43], "mean_distance_to_the_nearest_like_added_atom_Å": {"H": 2.17, "Cl": 3.17}, "the_surface's_atoms": [{"atoms": "8 C, bonded to 1 H of the added atoms", "rise_Å": -0.04, "Bader_charge_e": [-2.79, -2.24], "change_of_Löwdin_charge_e": 0.06, "back_bonds_an_atom": {"before": 3.2, "kept": 3.0, "broken": 0.2}, "kept_back_bonds": {"to": "Si", "length_Å": [1.818, 1.858], "ICOHP_eV": [-8.21, -7.36], "ICOBI": [0.973, 0.84]}}, {"atoms": "1 C, bonded to 2 H of the added atoms", "rise_Å": -0.05, "Bader_charge_e": [-2.78, -1.57], "change_of_Löwdin_charge_e": 0.17, "back_bonds_an_atom": {"before": 3.0, "kept": 2.0, "broken": 1.0}, "kept_back_bonds": {"to": "Si", "length_Å": [1.817, 1.844], "ICOHP_eV": [-8.15, -7.55], "ICOBI": [0.957, 0.868]}}, {"atoms": "1 lifted C, bonded to 2 H of the added atoms", "rise_Å": 2.5, "Bader_charge_e": [-2.74, -1.49], "change_of_Löwdin_charge_e": 0.14, "back_bonds_an_atom": {"before": 3.0, "kept": 2.0, "broken": 1.0}, "kept_back_bonds": {"to": "Si", "length_Å": [1.761, 1.863], "ICOHP_eV": [-9.2, -7.13], "ICOBI": [1.15, 0.841]}}, {"atoms": "7 Si, bonded to 1 Cl of the added atoms", "rise_Å": 0.16, "Bader_charge_e": [2.77], "change_of_Löwdin_charge_e": -0.02, "back_bonds_an_atom": {"before": 3.1, "kept": 3.0, "broken": 0.1}, "kept_back_bonds": {"to": "C", "length_Å": [1.805, 1.858], "ICOHP_eV": [-8.34, -7.26], "ICOBI": [1.002, 0.836]}}, {"atoms": "1 lifted Si, bonded to 2 Cl of the added atoms", "rise_Å": 2.29, "Bader_charge_e": [2.74, 2.9], "change_of_Löwdin_charge_e": 0.0, "back_bonds_an_atom": {"before": 3.0, "kept": 2.0, "broken": 1.0}, "kept_back_bonds": {"to": "C", "length_Å": [1.762, 1.906], "ICOHP_eV": [-9.25, -6.94], "ICOBI": [1.155, 0.841]}}, {"atoms": "1 lifted Si, bonded to 3 Cl of the added atoms", "rise_Å": 4.41, "Bader_charge_e": [2.76, 2.99], "change_of_Löwdin_charge_e": -0.02, "back_bonds_an_atom": {"before": 3.0, "kept": 1.0, "broken": 2.0}, "kept_back_bonds": {"to": "C", "length_Å": [1.772, 1.86], "ICOHP_eV": [-8.88, -6.94], "ICOBI": [1.057, 0.824]}}], "broken_back_bonds_in_the_cell": 4}, "levels_eV": {"about": "The edges are the highest filled and lowest empty levels on the mesh, from the vacuum over the top face. The whole slab's are often states of its untreated back, so the upper half's take only levels with a third or more of their weight above about the starting slab's middle, and can jump by 1 eV or more as a level crosses that share. They are a thin slab's, which may be surface states, and aren't the bulk's ionisation energy or electron affinity.", "edges": {"r²SCAN+rVV10": {"before": {"whole_slab": [-5.64, -4.63], "upper_half": [-5.64, -4.63]}, "after": {"whole_slab": [-6.61, -5.29], "upper_half": [-7.21, -3.79]}}, "HSE06": {"before": {"whole_slab": [-5.95, -4.39], "upper_half": [-5.95, -4.39]}, "after": {"whole_slab": [-7.06, -5.17], "upper_half": [-7.68, -3.69]}}}, "rise_of_the_vacuum_level_over_the_held_atoms'_potential": {"r²SCAN+rVV10": 0.82, "RPBE": 0.85, "rev-vdW-DF2": 0.75, "HSE06": 0.94}}, "other_structures": {"others_that_r²SCAN+rVV10_relaxed_to_within_0.01_to_0.2_eV_a_cell": 0}, "structure": {"about": "Relaxed in r²SCAN+rVV10, in Cartesian Å, and without its 64 deepest atoms.", "cell": [[10.652, 0.0, 0.0], [0.0, 10.068, 0.0], [0.0, 0.0, 29.0]], "added": ["Cl 6.18 6.16 16.72", "Cl 2.96 5.58 16.13", "Cl 5.25 3.27 15.55", "Cl 4.62 8.70 14.87", "Cl 7.44 7.79 13.68", "H 5.80 5.19 13.29", "H 4.08 5.50 13.22", "Cl 10.09 5.60 13.12", "Cl 8.18 2.99 13.12", "Cl 0.61 0.52 13.11", "Cl 2.38 7.89 13.09", "Cl 2.78 3.08 13.08", "Cl 6.12 0.64 13.04", "H 5.79 2.69 12.13", "H 3.03 0.26 12.12", "H 0.47 2.83 12.09", "H 8.39 0.23 12.09", "H 2.24 5.31 12.06", "H 10.09 7.84 12.05", "Cl 7.26 5.63 11.42", "H 5.33 4.14 11.35", "H 6.29 7.93 11.22", "H 7.67 7.84 10.57", "H 4.88 5.36 10.56"], "others": ["Si 4.86 5.27 15.47", "C 5.01 5.82 13.70", "Si 5.39 7.60 13.30", "C 5.25 8.17 11.45", "Si 5.27 10.04 11.29", "Si 8.90 2.47 11.26", "Si 3.56 2.48 11.25", "C 5.30 3.07 11.24", "Si 0.03 5.00 11.23", "Si 10.59 10.03 11.23", "C 3.54 0.62 11.22", "Si 1.68 7.49 11.20", "C 10.61 3.16 11.19", "C 8.88 0.62 11.18", "C 10.63 8.19 11.17", "C 1.75 5.65 11.14", "Si 4.41 7.55 9.82", "C 6.20 0.59 9.76", "C 2.64 8.18 9.75", "C 0.88 0.62 9.74", "C 7.99 3.12 9.74", "C 2.66 3.13 9.74", "Si 6.21 2.50 9.73", "Si 2.64 10.06 9.73", "C 9.78 5.65 9.71", "Si 0.89 2.51 9.71", "Si 7.98 10.06 9.69", "Si 2.66 5.01 9.68", "Si 9.77 7.54 9.66", "C 4.39 5.69 9.65", "Si 8.06 4.98 9.64", "C 8.05 8.21 9.62", "C 5.31 8.17 8.24", "Si 5.31 10.05 8.20", "Si 3.55 2.50 8.19", "C 3.54 0.61 8.19", "C 7.11 5.64 8.19", "C 5.33 3.13 8.19", "Si 7.09 7.54 8.19", "Si 5.33 5.02 8.18", "Si 10.65 10.06 8.18", "Si 1.79 7.54 8.18", "Si 8.88 2.50 8.18", "C 0.01 3.14 8.17", "C 8.87 0.62 8.17", "Si 0.02 5.02 8.17", "C 1.78 5.65 8.16", "C 0.02 8.17 8.15"]}, "run_times": ["r²SCAN+rVV10 relaxation of the starting surface in our DFT code, with other functionals' single points (112 atoms): 855 s on 16 vCPUs (Intel Xeon).", "r²SCAN+rVV10 relaxations of a gas in our DFT code, with other functionals' single points, 5 runs (1 to 5 atoms): 71 to 470 s each on 8 vCPUs (AMD EPYC).", "relaxations with the treatment undone, on the learned potential PET-MAD-S (1.6): 21 s on 16 vCPUs (AMD EPYC 9755).", "r²SCAN+rVV10 relaxations of the surfaces that products leave behind, in our DFT code, with other functionals' single points, 3 runs (111 to 132 atoms): 3,424 to 5,975 s each on 16 vCPUs (AMD EPYC 9755, Intel Xeon).", "HSE06 single points in our DFT code, from r²SCAN+rVV10's states, 3 runs (112 to 136 atoms): 46 to 122 s each on one H100.", "basin hopping on the learned potentials PET-MAD-XS and PET-MAD-S (1.6), 3 runs (136 atoms): 3,742 to 4,761 s each on 16 vCPUs (AMD EPYC, Intel Xeon).", "random changes to structures, with no calculation: 12 s on 4 vCPUs (AMD EPYC).", "relaxations with a learned potential, and not DFT, 6 runs (136 atoms): 1 to 26 s each on one shared H100.", "r²SCAN+rVV10 relaxations of a coverage's candidates in our DFT code, with other functionals' single points (136 atoms): 1,750 s on 16 vCPUs (AMD EPYC)."]}